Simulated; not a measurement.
{"defect": "N in place of O", "place": "0.3 Å into the Si from interface 2, Si(001) under SiO₂", "stack": "SiO₂ on Si(001)", "series": ["N on the O site in a stack of SiO₂ on Si(001), by its depth at interface 2, Si(001) under SiO₂"], "model": "The clean cell has 258 atoms and is 12.2 × 12.2 Å in the plane. It repeats 18 Å of Si and 12 Å of amorphous SiO₂, with no vacuum. In the plane the Si has r²SCAN's lattice constant (a = 5.444 Å). The film is one small, fully bonded network of about 2.3 g/cm³, which stands in for the glass. The channel's atoms with one, two and three bonds to O number 2, 6 and 2 at interface 1, and 4, 5 and 2 at interface 2. The cell is one of 48 networks that were annealed by switching bonds under a model of springs, with six H atoms on chosen sorts of site. The learned potential PET-MAD relaxed the lowest, and r²SCAN chose among eight for a low energy, a clean gap, a small field in the channel and a usual density. The cell was aged until 47 anneals and pushes with PET-MAD proposed nothing that r²SCAN put 0.01 eV lower. r²SCAN then relaxed its atoms and its period. A real interface has many local structures, and this is only one.", "method": "Plane-wave PAW DFT in our DFT code, with waves that fade out about a cutoff of 510 eV and end at 561, the one k-point (¼, ¼, ¼) and 0.01 eV of Gaussian smearing. The meta-GGA r²SCAN and the screened hybrid HSE06 each relaxed all the atoms, at a fixed lattice. The learned potential PET-MAD, which knows no charge, relaxed 48 starts near this site and proposed 15 forms. Rough neutral single points, and then the relaxed states' orbitals, suggested which charges could be stable with the Fermi level between about -1.6 and 2.7 eV on HSE06's scale below. No charge past ±4 was tried, nor past ±2 in a cell that differs from the clean one only by an O atom or an added H. r²SCAN relaxed the likeliest forms, and some that were built by rule, with the charge +3, +2, +1, 0 or −1. In each charge that it held, it also relaxed any new form among the lowest two that another learned potential found from those forms and 32 or more distortions. That search had two rounds, whose starts and forms are counted together, repeats included. The second had more and other distortions, and handed up to twice as many forms to r²SCAN. HSE06 relaxed the lowest of them and further starts, with the charge +1, 0 or −1. Each charge's lowest state was then solved again, in every functional, with a free spin and a search for lower electronic states. A charge counts only if it stays at the defect. Its periodic images are removed by this study's own solution of Komsa and Pasquarello's model, with a Gaussian charge and a fitted dipole between layers of calculated permittivity, lined up at the far atoms. As a check, HSE06 relaxed each state again in a cell of twice the area, without that search. A layer's band edges are calculated apart, in the same functional on a k-mesh, and lined up by the potential at its inner atoms. They are the bulk material's, and lack a thin layer's confinement, though a monolayer's are those of the lone sheet. A crystal's have r²SCAN's shift from spin–orbit coupling, which nothing else has, and a glass's lie in the tails of its bands. No energy has vibrations or temperature.", "known_errors": "Against 10 measured levels of dangling bonds at Si and SiC under SiO₂, HSE06 was 0.58 eV off on average (28% of the gap). That failed our check, as it did no better between like cases than predicting no change. On Si its +1/0 levels were on average 0.31 eV too low (28%), and its 0/−1 levels 0.13 eV too high (12%). On SiC those of a C adatom over a second-layer C, which may not be the measured centre, were 2.01 eV too high (62%). Against 46 measured levels of main-group defects in bulk crystals, placed in the middle of such stacks' channels, HSE06 gave a value for 43, and was 0.13 eV off on average (7% of the gap). That missed our marks, but beat predicting no change between like cases. Against 24 measured levels of transition metals placed likewise, HSE06 was 0.18 eV off on average (13% of the gap). That passed our check. Against 9 measured levels in insulators, which are less surely assigned, HSE06 gave a value for 7, and was 0.54 eV off on average (8% of the insulator's calculated gap), mostly too low. That missed our marks, but beat predicting no change between like cases. Against 36 measured valence offsets at insulators, HSE06 was 0.73 eV off on average (36% of their size), mostly too low. That missed our marks, but beat predicting no change between like cases. HSE06's isotropic hyperfine couplings were a median of 22% from 9 measured ones. That missed our marks, but beat predicting no change between like cases. This stack's HSE06 barrier for holes from Si into amorphous SiO₂, as a mean over its interfaces, is 0.74 eV (17%) under the median of 4 laboratories' measurements. This stack's HSE06 barrier for electrons from the valence edge of Si into amorphous SiO₂, as a mean over its interfaces, is 0.49 eV (12%) under the median of 2 laboratories' measurements. A 4×4 k-mesh moved r²SCAN's formation energies of seven defects by up to 0.03 eV (about 1%) in a stack on Si that is 12 Å wide, and a Si vacancy's by 0.18 eV (about 5%) in one of 11 Å. The search for forms had one round unless the method says two, and it can miss a lower one, above all in a glass. After one round, a harder search put some charge over 0.1 eV lower in r²SCAN in 18 of 70 random defects, by 0.55 eV on average (19% of those formation energies) and up to 1.3. After two, a third round did so in 8 of 50 others, by 0.47 eV on average (23% of those formation energies) and up to 1.0. A state with fewer than two unpaired electrons had our DFT code's light search for lower electronic states, and its standard one lowered none of 180 such states. In 139 defects, VASP's r²SCAN levels on the same structures differed by 0.02 eV on average (0.8% of the first layer's HSE06 gap).", "notes": ["In HSE06 these atoms have left their sites in the clean stack, by up to 2.3 Å: in charge +1, N259. The energies and levels of such a charge include that rearrangement.", "In charge +1 it lies 1.4 Å into the Si from interface 2, Si(001) under SiO₂."], "conventions": "Edges, levels and orbitals count from each functional's own valence edge of Si, where that layer comes nearest to the defect. A formation energy has the Fermi level there, and exchanges atoms with N₂ molecules and O₂ molecules. Atoms keep their numbers in the clean stack. The near atoms' places count from the defect's centre, with z across the layers. Each is at its periodic image nearest that, so a bond may cross the cell's edge. An IAO charge is an atom's charge in our DFT code's intrinsic atomic orbitals. A distortion includes any shift of whole layers against each other, which so small a cell can exaggerate.", "the_site_in_the_clean_stack_in_HSE06": {"atoms": [{"atom": "O257", "bonds_angstrom": ["Si 1.642", "Si 1.647"], "bond_angles_degrees": [152.1], "iao_charge": -0.9}]}, "band_edges_eV": {"HSE06": {"Si": {"valence": 0.0, "conduction": 1.13}, "amorphous SiO₂": {"valence": -3.86, "conduction": 3.61}}, "HISS": {"Si": {"valence": 0.0, "conduction": 1.41}, "amorphous SiO₂": {"valence": -4.38, "conduction": 4.16}}, "TASK": {"Si": {"valence": 0.0, "conduction": 1.0}, "amorphous SiO₂": {"valence": -3.66, "conduction": 4.84}}, "r²SCAN": {"Si": {"valence": 0.0, "conduction": 0.76}, "amorphous SiO₂": {"valence": -3.27, "conduction": 3.09}}, "G₀W₀ from HSE06, in the bulk crystal, on HSE06's scale, with no like correction to the defect's levels": {"known_error": "G₀W₀'s edges aren't shown to be better than the hybrids'. It has no vertex terms or vibrations, its gap of Si is 1.41 eV, or 26% over the 1.12 measured at room temperature, and a start from r²SCAN made seven crystals' gaps 6 to 15% narrower.", "Si": {"valence": -0.55, "conduction": 0.86}}}, "lowest held charges as the Fermi level rises through the gap of Si": {"HSE06": ["+1", "0", "−1"], "HISS": ["+1", "0", "−1"], "TASK": ["0", "−1"], "r²SCAN": ["0", "−1"]}, "charge_transition_levels": [{"charges": "+1/0", "eV": {"HSE06": 0.11, "HISS": 0.33, "TASK": -0.65, "r²SCAN": -0.31}, "against Si": {"in the gap": ["HSE06", "HISS"], "under the valence edge": ["TASK", "r²SCAN"]}, "in_HSE06": {"both_charges_can_be_the_lowest": true, "mass_weighted_distortion_angstrom_root_u": 12.7, "note": "The two charges differ in their bonds, so the distortion and any relaxation energy include that rebonding, which may have a barrier.", "from the edges of Si, eV": {"over_valence": 0.11, "under_conduction": 1.02}, "from the edges of amorphous SiO₂, eV": {"over_valence": 3.97, "under_conduction": 3.5}, "at the fixed atoms of charge +1": {"vertical_level_eV": 0.94, "relaxation_energy_eV": 0.84}, "eV in a cell of twice the area": 0.12}}, {"charges": "0/−1", "eV": {"HSE06": 0.34, "HISS": 0.46, "TASK": 0.14, "r²SCAN": 0.21}, "against Si": {"in the gap": ["HSE06", "HISS", "TASK", "r²SCAN"]}, "in_HSE06": {"both_charges_can_be_the_lowest": true, "mass_weighted_distortion_angstrom_root_u": 1.1, "from the edges of Si, eV": {"over_valence": 0.34, "under_conduction": 0.79}, "from the edges of amorphous SiO₂, eV": {"over_valence": 4.2, "under_conduction": 3.27}, "at the fixed atoms of charge 0": {"vertical_level_eV": 0.45, "relaxation_energy_eV": 0.11}, "at the fixed atoms of charge −1": {"vertical_level_eV": 0.25, "relaxation_energy_eV": 0.09}, "eV in a cell of twice the area": 0.35}}], "U = E(q+1) + E(q−1) − 2E(q), in eV, by q": {"0": {"HSE06": 0.23, "HISS": 0.12, "TASK": 0.8, "r²SCAN": 0.52}}, "charge_states": [{"charge": "+1", "formation_energy_eV": {"HSE06": 4.15, "HISS": 4.21, "r²SCAN": 4.34}, "in_HSE06": {"net_spin_moment_mu_B": 0, "atoms": [{"atom": "N259", "bonds_angstrom": {"Si3": 1.688, "Si12": 1.822, "Si13": 1.838}, "bond_angles_degrees": [107.0, 114.9, 135.1], "iao_charge": -1.01}, {"atom": "Si3", "bonds_angstrom": {"O234": 1.573, "N259": 1.688, "Si4": 2.405}, "bond_angles_degrees": [107.9, 123.3, 127.1], "iao_charge": 1.17, "iao_charge_in_the_clean_stack": 1.07}, {"atom": "Si12", "bonds_angstrom": {"N259": 1.822, "Si21": 2.366, "Si23": 2.387, "Si2": 2.509}, "bond_angles_degrees": [97.1, 98.4, 110.8, 111.1, 114.4, 125.3], "iao_charge": 0.32, "iao_charge_in_the_clean_stack": -0.16}, {"atom": "Si13", "bonds_angstrom": {"N259": 1.838, "Si30": 2.341, "Si24": 2.379, "Si1": 2.413}, "bond_angles_degrees": [93.2, 99.1, 107.7, 115.3, 117.0, 124.5], "iao_charge": 0.36, "iao_charge_in_the_clean_stack": -0.1}], "new_bonds_angstrom": {"Si3–Si4": 2.4, "Si3–N259": 1.69, "Si12–N259": 1.82, "Si13–N259": 1.84}, "broken_bonds_angstrom": {"Si3–Si12": 2.96, "Si3–Si13": 2.84}, "largest_move_of_a_host_atom_angstrom": {"within 5 Å": 0.91, "beyond": 0.46}, "localised_orbitals": [{"eV": 0.87, "spin": "both", "filling": 0.0, "share_on_the_near_atoms": 0.74, "largest_shares": {"Si3": 0.36, "Si4": 0.06, "Si15": 0.06}}], "included_correction_for_periodic_images_eV": 0.09, "near_atoms_angstrom": {"Si3": [-0.77, -0.19, -0.02], "Si4": [1.5, 0.48, 0.41], "O234": [-1.55, 0.18, -1.34], "N259": [-1.89, -0.77, 1.1], "O217": [2.37, 1.06, -0.86], "Si15": [0.89, 2.31, 1.76], "Si17": [2.22, -1.39, 1.67], "Si13": [-2.75, 0.7, 1.79], "Si12": [-1.62, -2.49, 1.64], "Si171": [-1.76, 0.65, -2.88], "Si24": [-0.96, 1.63, 3.05], "Si23": [0.32, -2.07, 2.96], "O242": [-0.49, 0.1, -3.7], "O178": [-0.39, 3.63, -0.86], "O227": [-1.77, 2.26, -2.78], "H136": [2.48, -3.26, -0.89], "Si5": [0.61, 4.18, 0.33], "Si1": [-4.03, 2.28, 0.49], "Si2": [-1.44, -4.47, 0.12], "Si21": [-3.41, -3.24, 2.99], "Si30": [-4.52, 0.29, 3.27]}}, "change of HSE06's formation energy in a cell of twice the area, eV": -0.02, "higher_forms_without_the_electronic_search": {"r²SCAN": [{"eV_higher": 0.23, "net_spin_moment_mu_B": 0, "new_bonds_angstrom": {"Si3–N259": 1.84, "Si4–N259": 1.68, "Si17–N259": 1.86}, "broken_bonds_angstrom": {"Si4–Si17": 2.72}}, {"eV_higher": 0.97, "net_spin_moment_mu_B": 0, "new_bonds_angstrom": {"Si3–N259": 1.73, "Si12–N259": 1.8, "Si13–N259": 1.79}, "broken_bonds_angstrom": {"Si3–Si12": 2.74, "Si3–Si13": 3.1}}]}}, {"charge": "0", "formation_energy_eV": {"HSE06": 4.25, "HISS": 4.54, "r²SCAN": 4.03}, "in_HSE06": {"net_spin_moment_mu_B": 1, "atoms": [{"atom": "N259", "bonds_angstrom": {"Si4": 1.64, "Si3": 1.646}, "bond_angles_degrees": [158.2], "iao_charge": -1.02}], "new_bonds_angstrom": {"Si3–N259": 1.65, "Si4–N259": 1.64}, "largest_move_of_a_host_atom_angstrom": {"within 5 Å": 0.13, "beyond": 0.11}, "hirshfeld_spins": {"N259": 0.28, "Si15": 0.08, "Si12": 0.07, "Si13": 0.07}, "hyperfine_couplings_MHz": [{"atom": "Si17", "isotope": "Si-29", "isotropic": -45.2, "principal_values": [-65.6, -35.3, -34.7]}, {"atom": "Si13", "isotope": "Si-29", "isotropic": -41.5, "principal_values": [-64.7, -30.6, -29.3]}, {"atom": "Si15", "isotope": "Si-29", "isotropic": -28.3, "principal_values": [-56.6, -14.9, -13.5]}, {"atom": "Si12", "isotope": "Si-29", "isotropic": -34.5, "principal_values": [-56.1, -23.8, -23.6]}], "localised_orbitals": [{"eV": 0.37, "spin": "down", "filling": 0.0, "share_on_the_near_atoms": 0.66, "largest_shares": {"N259": 0.23, "Si15": 0.08, "Si12": 0.07, "Si13": 0.07}}], "included_correction_for_periodic_images_eV": 0.0, "near_atoms_angstrom": {"N259": [0.0, 0.0, 0.0], "Si4": [1.5, 0.53, 0.38], "Si3": [-1.56, -0.46, 0.24], "O234": [-2.36, -0.3, -1.19], "O217": [2.48, 1.14, -0.81], "Si15": [1.0, 2.35, 1.79], "Si17": [2.29, -1.31, 1.67], "Si171": [-2.0, 0.4, -2.61], "Si12": [-1.52, -2.58, 1.43], "Si13": [-2.72, 1.03, 1.71], "O242": [-0.65, -0.14, -3.33], "Si23": [0.34, -2.0, 2.86], "Si24": [-0.9, 1.73, 3.03], "O227": [-1.8, 2.02, -2.46], "O178": [-0.37, 3.66, -0.83], "H136": [2.51, -3.2, -0.87], "Si5": [0.66, 4.16, 0.35]}}, "change of HSE06's formation energy in a cell of twice the area, eV": 0.0, "higher_forms_without_the_electronic_search": {"r²SCAN": [{"eV_higher": 0.38, "net_spin_moment_mu_B": 1, "new_bonds_angstrom": {"Si3–Si4": 2.44, "Si3–N259": 1.75, "Si12–N259": 1.79, "Si13–N259": 1.79}, "broken_bonds_angstrom": {"Si3–Si12": 2.78, "Si3–Si13": 3.04}}, {"eV_higher": 0.64, "net_spin_moment_mu_B": 1, "new_bonds_angstrom": {"Si3–N259": 1.76, "Si4–N259": 1.71, "Si17–N259": 1.95}}, {"eV_higher": 0.9, "net_spin_moment_mu_B": 1, "new_bonds_angstrom": {"Si3–N259": 1.82, "Si4–N259": 1.74, "Si17–N259": 1.81}, "broken_bonds_angstrom": {"Si4–Si17": 3.05}}, {"eV_higher": 0.98, "net_spin_moment_mu_B": 1, "new_bonds_angstrom": {"Si3–Si171": 2.35, "Si3–N259": 1.65, "Si4–N259": 1.63, "Si12–O234": 1.65}, "broken_bonds_angstrom": {"Si3–Si12": 3.05, "Si171–O234": 3.42}}, {"eV_higher": 1.15, "net_spin_moment_mu_B": 1, "new_bonds_angstrom": {"Si3–Si4": 2.52, "Si3–N259": 1.65, "Si12–N259": 1.67}, "broken_bonds_angstrom": {"Si3–Si12": 3.05}}]}}, {"charge": "−1", "formation_energy_eV": {"HSE06": 4.6, "HISS": 5.0, "r²SCAN": 4.24}, "in_HSE06": {"net_spin_moment_mu_B": 0, "atoms": [{"atom": "N259", "bonds_angstrom": {"Si3": 1.634, "Si4": 1.634}, "bond_angles_degrees": [148.6], "iao_charge": -1.16}], "new_bonds_angstrom": {"Si3–N259": 1.63, "Si4–N259": 1.63}, "largest_move_of_a_host_atom_angstrom": {"within 5 Å": 0.16, "beyond": 0.11}, "localised_orbitals": [{"eV": 0.36, "spin": "both", "filling": 1.0, "share_on_the_near_atoms": 0.57, "largest_shares": {"N259": 0.18, "Si15": 0.07, "Si12": 0.07, "Si13": 0.07}}], "included_correction_for_periodic_images_eV": 0.09, "near_atoms_angstrom": {"N259": [0.0, -0.02, -0.16], "Si4": [1.45, 0.52, 0.34], "Si3": [-1.54, -0.46, 0.21], "O234": [-2.4, -0.32, -1.2], "O217": [2.48, 1.14, -0.82], "Si15": [1.01, 2.32, 1.77], "Si17": [2.29, -1.28, 1.63], "Si12": [-1.53, -2.56, 1.4], "Si171": [-2.0, 0.39, -2.59], "Si13": [-2.7, 1.0, 1.68], "O242": [-0.66, -0.14, -3.33], "Si23": [0.35, -2.0, 2.83], "Si24": [-0.9, 1.74, 3.01], "O227": [-1.8, 2.02, -2.46], "O178": [-0.36, 3.67, -0.82], "H136": [2.52, -3.22, -0.86], "Si5": [0.66, 4.16, 0.38]}}, "change of HSE06's formation energy in a cell of twice the area, eV": 0.0, "higher_forms_without_the_electronic_search": {"r²SCAN": [{"eV_higher": 0.86, "net_spin_moment_mu_B": 0, "new_bonds_angstrom": {"Si3–Si171": 2.35, "Si3–N259": 1.63, "Si4–N259": 1.63, "Si12–O234": 1.65}, "broken_bonds_angstrom": {"Si3–Si12": 3.0, "Si171–O234": 3.41}}, {"eV_higher": 1.14, "net_spin_moment_mu_B": 0, "new_bonds_angstrom": {"Si3–Si4": 2.46, "Si3–N259": 1.78, "Si12–N259": 1.79, "Si13–N259": 1.75}, "broken_bonds_angstrom": {"Si3–Si13": 3.13}}, {"eV_higher": 1.26, "net_spin_moment_mu_B": 0, "new_bonds_angstrom": {"Si3–Si4": 2.54, "Si3–N259": 1.63, "Si12–N259": 1.65}, "broken_bonds_angstrom": {"Si3–Si12": 2.94}}]}}], "to_add_to_HSE06's_formation_energies_eV": {"with O from amorphous SiO₂ that is in equilibrium with the element Si": -4.29}, "charges_tried_and_not_held": {"r²SCAN": {"+3": "a hole lay in the stack's own filled states, wholly or in part", "+2": "a hole lay in the stack's own filled states, wholly or in part"}}, "agreement_of_the_functionals": {"formation_energies_of_one_sign": "3 of 3"}, "run_times": ["r²SCAN relaxation in our DFT code (258 atoms): 66 s on 16 vCPUs (AMD EPYC).", "search of the defect's forms with the learned potential PET-MAD, 2 runs (258 atoms): 306 to 347 s each on 16 vCPUs (Intel Xeon).", "r²SCAN single point with a search for lower states in our DFT code (258 atoms): 119 s on 16 vCPUs (AMD EPYC).", "r²SCAN rough single points on the proposed forms in our DFT code, 4 runs (258 atoms): 112 to 148 s each on 16 vCPUs (AMD EPYC 9755, Intel Xeon 6975P-C).", "r²SCAN relaxation in our DFT code, 23 runs (258 atoms): 11 to 21 s each on one H100.", "relaxations with a learned potential, and not DFT, 6 runs (258 atoms): 6 to 13 s each on one shared H100.", "r²SCAN single point with a search for lower states in our DFT code, 3 runs (258 atoms): 12 to 15 s each on one H100.", "HSE06 relaxation in our DFT code, 8 runs (258 to 516 atoms): 15 to 67 s each on one H100.", "HSE06 single point with a search for lower states in our DFT code (258 atoms): 34 s on one H200.", "HSE06 single point with a search for lower states in our DFT code, 6 runs (258 atoms): 34 to 38 s each on one H100.", "HISS single point with a search for lower states in our DFT code, 3 runs (258 atoms): 49 to 52 s each on one H100.", "HISS single point with a search for lower states in our DFT code (258 atoms): 60 s on one H200.", "TASK single point with a search for lower states in our DFT code, 3 runs (258 atoms): 12 to 16 s each on one H100.", "TASK single point with a search for lower states in our DFT code (258 atoms): 103 s on 16 vCPUs (AMD EPYC).", "HSE06 relaxation in our DFT code (516 atoms): 35 s on one H200."]}